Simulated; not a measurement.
{"material": "amorphous Ti₄₃Zr₃₀Si₂₇", "nominal_atomic_percent": {"Si": 27.0, "Ti": 43.0, "Zr": 30.0}, "how_its_cells_were_made": "The learned potential PET-MAD-S 1.6 cooled 6 melts of about 100 atoms (starting temperature 2300 to 2600 K) at 25 to 28 K/ps, with its pressure corrected to DFT's, to 45% of their starting temperature, and then to 300 K in a few ps. VASP, in r²SCAN at one k-point, without spin, then relaxed each glass's atoms and volume at 0 K. So fast a quench leaves more disorder than a real glass has, and the composition may really crystallise or unmix.", "cell": "Number 3 of 6. One cell's values scatter about the glass's.", "atoms_in_the_cell": {"Si": 27, "Ti": 43, "Zr": 30}, "structure": {"method": "A learned potential's quench, relaxed in r²SCAN by VASP.", "cubic_cell_side_angstrom": 12.17, "positions_angstrom": {"Si": [[1.27, 12.07, 4.61], [10.01, 8.89, 10.7], [4.81, 12.0, 2.0], [4.29, 5.88, 7.91], [7.24, 4.83, 10.16], [9.23, 1.45, 7.04], [0.42, 12.08, 9.94], [6.54, 2.29, 4.23], [8.23, 10.75, 10.38], [4.94, 0.9, 9.46], [3.16, 4.74, 3.54], [9.84, 4.3, 3.78], [6.91, 6.17, 5.24], [0.3, 7.81, 4.34], [11.36, 4.3, 11.71], [2.89, 2.74, 0.14], [6.21, 10.76, 5.59], [2.59, 9.33, 7.83], [0.08, 5.84, 6.79], [7.42, 9.01, 2.46], [11.96, 2.26, 4.06], [9.72, 5.27, 7.7], [1.01, 8.58, 0.56], [4.7, 8.63, 11.31], [9.03, 0.88, 1.43], [0.86, 2.26, 7.49], [9.67, 8.99, 6.53]], "Ti": [[4.88, 6.83, 3.86], [11.97, 6.81, 11.27], [10.98, 3.49, 6.22], [0.44, 1.98, 11.57], [0.85, 9.97, 2.76], [10.38, 0.0, 11.35], [3.79, 0.44, 11.89], [4.5, 11.11, 7.57], [11.62, 10.38, 5.33], [8.88, 11.33, 5.79], [5.7, 10.74, 10.13], [10.58, 7.52, 8.56], [6.07, 4.71, 3.16], [4.11, 5.14, 0.92], [8.79, 10.52, 0.72], [8.5, 3.31, 8.53], [10.92, 1.64, 9.01], [0.15, 8.55, 6.93], [11.43, 0.74, 6.09], [8.03, 3.95, 5.77], [9.52, 5.86, 10.49], [5.08, 6.06, 10.65], [7.86, 3.08, 2.09], [8.1, 6.49, 3.0], [11.54, 6.95, 2.02], [2.23, 4.33, 7.24], [2.67, 7.05, 11.65], [0.4, 5.02, 4.19], [2.46, 6.48, 5.57], [8.88, 7.7, 0.71], [6.15, 10.19, 0.66], [3.0, 11.03, 9.91], [11.02, 9.6, 0.79], [0.88, 11.39, 0.24], [2.35, 1.75, 9.68], [7.54, 8.67, 4.99], [4.77, 8.37, 8.9], [7.12, 5.38, 0.5], [5.6, 7.46, 1.26], [7.89, 0.79, 9.26], [2.08, 2.63, 4.99], [3.52, 1.73, 7.21], [9.67, 5.12, 1.24]], "Zr": [[1.41, 11.71, 7.39], [6.54, 1.12, 6.67], [7.16, 6.38, 7.87], [11.94, 4.37, 9.14], [11.12, 11.95, 2.75], [7.35, 9.72, 7.89], [10.42, 10.91, 8.35], [4.08, 0.28, 4.72], [9.95, 9.05, 3.39], [1.8, 6.89, 8.67], [7.23, 11.77, 3.24], [5.55, 3.01, 11.44], [10.01, 6.56, 5.34], [2.36, 9.49, 5.1], [7.31, 8.04, 10.58], [2.05, 0.86, 2.16], [11.04, 2.64, 1.66], [6.85, 0.53, 12.11], [4.89, 4.11, 5.69], [4.91, 8.24, 6.29], [1.3, 4.52, 1.33], [4.89, 9.59, 3.42], [9.01, 2.9, 11.43], [5.44, 3.48, 8.54], [4.57, 2.49, 2.3], [2.34, 7.18, 2.56], [2.74, 4.53, 10.28], [9.27, 1.63, 4.31], [0.54, 9.36, 10.06], [3.24, 10.0, 0.93]]}}, "density": {"method": "The volume that VASP's r²SCAN gave after the learned potential's quench.", "known_error": "Against 31 measured amorphous metals it was 3% high on average, and its root-mean-square error in a change was 9%.", "g_per_cm3": 5.12}, "resistivity": {"method": "Calculated by the Kubo–Greenwood formula, in r²SCAN without spin, by our plane-wave PAW DFT code, at 500 eV on a shifted 3×3×3 mesh. The formula's delta function is broadened to a half-width of 0.1 eV at 1/e of its height. The conductivity is averaged over the axes. The structure is VASP's relaxed one, with no thermal motion, so the temperature enters only by the Fermi function. Spin–orbit coupling, localisation beyond the cell, and a real sample's impurities, voids and surfaces are left out.", "known_error": "It narrowly missed our bar on 93 measured amorphous metals with under 40% of Mn, Fe and Co. It was about 10% low on average, and the root-mean-square error of the logarithm was 26% (32% among films), against 53% for one constant. By a split made afterwards, the 71 that are based on transition metals give 21% against 28%, with 83% of clearly different pairs in the right order, where our bar is 85%. All ten that measure over 300 µΩ cm came out at 0.4 to 0.7 of that. Only one of the 93 held nitrogen, and none was a boride or phosphide of an early transition metal.", "at_300_k_microohm_cm": 194.0, "at_other_broadenings_microohm_cm": {"0.05 eV": 196.0, "0.2 eV": 193.0, "0.4 eV": 187.0}, "notes_on_the_results": {"cautions": ["Among the checked alloys that were calculated at 100 to 200 µΩ cm, one constant did as well as this method (22%), so a small difference from another such alloy may not be real."]}}, "density_of_states": {"method": "Our sums over the same levels, in r²SCAN without spin, by our plane-wave PAW DFT code, each broadened by exp(−x²/s²) with s = 0.15 eV, and counting both spins.", "known_error": "It wasn't checked against measurements. A measured Sommerfeld coefficient is larger than the bare one, by the electrons' coupling to vibrations and spins.", "at_the_fermi_level_per_ev_and_atom": 0.95}, "run_times": ["r²SCAN ground state and Kubo–Greenwood sums in our DFT code (100 atoms): 257 s on 16 vCPUs (AMD EPYC)."]}